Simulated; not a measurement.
{"formula": "Sc3Co2", "space_group": "P-3m1", "property": "Bader charges", "method": {"name": "r²SCAN, with Bader's analysis of the density", "program": "our DFT code", "known_error": "In our tests on over 100 crystals, our DFT code's and VASP's mean charges of an element differed by 0.01 e in the median, and by about 0.3 e at most, in perchlorates, where our DFT code's match a calculation with all the electrons."}, "notes": ["A Bader charge is not an oxidation state: in a salt it's usually smaller, and in an alloy it also counts how the atoms share the space.", "Our own script averages the atoms' charges, and gives any maximum of the density on a bond between two like atoms of a non-metal or metalloid to those atoms.", "Electrons between the atoms, as in an electride, count as an atom's unless the density has a maximum there.", "The remaining notes are on the crystal's structure and ground state.", "r²SCAN puts the magnetic metals Cr, Fe and Co too low in energy beside many of their compounds, so one that has been made can seem unstable, most of all where that element is among its competing phases.", "r²SCAN can give a metal moments that are too large, or that the real one lacks, and can choose the wrong order."], "caution": "The crystal's structure or ground state is in some doubt; see the notes after the results.", "values": {"mean_charges_e": {"Sc": 1.31, "Co": -1.97}, "mean_basin_volumes_Å3": {"Sc": 12.8, "Co": 25.5}}, "structure": {"cell": {"a": 4.378, "c": 5.385}, "sites": [["Sc", "1a", 0, 0, 0], ["Sc", "2d", "1/3", "2/3", 0.337], ["Co", "2d", "1/3", "2/3", 0.8502]], "relaxed_in": "r²SCAN", "starting_structure": "a calculated one from the Alexandria database"}, "ground_state": {"method": "r²SCAN", "program": "our DFT code", "energy_above_hull_meV_per_atom": 153, "magnetic_order": "antiferromagnetic"}, "notes_on_the_results": {"notes": ["The remaining notes are on the crystal's structure and ground state.", "Another structure of this formula, one built by analogy in space group Pnnm, lies 40 meV per atom below the crystal.", "In its magnetic order, a distortion strains the crystal by up to 0.6%, which is averaged out in the structure that is given."]}, "run_times": {"this_property": ["Our DFT code, r²SCAN single point with Bader charges (10 atoms, 576 k-points, spin-polarised): 27 s on 16 vCPUs (AMD EPYC)."]}}